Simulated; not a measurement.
{"formula": "Ba2Ag3BiSb4", "space_group": "P-4m2", "property": "plasma frequency and Fermi velocity", "method": {"name": "r²SCAN+rVV10", "program": "The DFT code and BoltzTraP2 26.3.1", "known_error": "In our tests on 28 metals, its plasma frequencies missed the measured ones by 13% in the median and were mostly too high, most of all in the magnets Fe and FeSn, at 1.7 and 2.6 times the measured."}, "notes": ["BoltzTraP2 interpolated the bands from 1176 irreducible k-points. The sums over the Fermi surface are at 300 K, without spin–orbit coupling. The plasma frequency is Drude's, unscreened. All electrons are taken to have one mean free path λ, which isn't calculated. Correlations that make electrons heavier are left out."], "structure": {"cell": {"a": 5.137, "c": 11.127}, "sites": [["Ba", "2g", 0, 0.5, 0.267], ["Ag", "1a", 0, 0, 0], ["Ag", "2g", 0, 0.5, 0.6117], ["Bi", "1b", 0.5, 0.5, 0], ["Sb", "1c", 0.5, 0.5, 0.5], ["Sb", "1d", 0, 0, 0.5], ["Sb", "2g", 0, 0.5, 0.8591]], "relaxed_in": "r²SCAN+rVV10", "starting_structure": "a calculated one from the Alexandria database"}, "values": {"plasma_frequency_eV": 3.95, "rms_fermi_velocity_1e5_m_per_s": 9.9, "resistivity_times_mean_free_path_1e-16_ohm_m2": 32.3, "lowest_plasma_frequency_eV": 0.54, "highest_plasma_frequency_eV": 4.82, "resistivity_times_mean_free_path_along_best_axis_1e-16_ohm_m2": 21.7, "resistivity_times_mean_free_path_along_worst_axis_1e-16_ohm_m2": null}, "ground_state": {"method": "r²SCAN+rVV10", "program": "dft", "energy_above_hull_meV_per_atom": 94, "magnetic_order": "none"}, "notes_on_the_results": {"notes": ["The plasma frequency is 4.82 eV in the ab plane and 0.54 along c, with a root mean square of 3.95. On their own k-mesh, these sums have 0.18 states per eV and atom at the Fermi level.", "The resistivity times λ is 21.7 × 10⁻¹⁶ Ω m² in the ab plane and 1400 along c, with a harmonic mean of 32.3. A product of over 999 isn't given as a value, since it is only rough, and the k-mesh's noise can make it far too low."]}, "run_times": {"this_property": ["r²SCAN+rVV10 single point with band energies, 9 runs (10 atoms, 144 k-points): from 9 s (bands at 75 k-points) to 2.0 min (bands at 1,176 k-points) on 16 vCPUs, summing to 6.9 min.", "BoltzTraP2, band interpolation and Boltzmann transport, 5 runs (10 atoms, 4 bands): from 3 s (40 irreducible k-points) to 10 s (1,176 irreducible k-points) on 4 vCPUs (AMD EPYC), summing to 25 s.", "Together these used 1.9 vCPU-hours."]}}